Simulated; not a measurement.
{"formula": "Na2YbP2O7", "space_group": "P-1", "property": "spin–orbit splittings at the band edges", "method": {"name": "r²SCAN with spin–orbit coupling", "program": "dft", "known_error": "In our tests on 11 semiconductors with no atom heavier than tellurium, r²SCAN's split-off energies were typically 5% under the measured ones (in Carrier and Wei, arXiv:cond-mat/0403409), while its gaps are usually too narrow, and its spin splittings have had only one test against measurement (Sakano et al., arXiv:1205.3005)."}, "notes": ["The bands, and so the gap, were made self-consistent with spin–orbit coupling, with no atom moved.", "The remaining notes are on the crystal's structure and ground state.", "r²SCAN binds trivalent Yb too weakly, by about 0.6 eV for each Yb atom beyond its usual error, and divalent YbCl₂ by 0.4, in our tests against measurement.", "r²SCAN puts ytterbium's filled 4f states too high, so the real gap may be much wider than r²SCAN's."], "values": {"r²SCAN_gap_without_the_coupling_eV": 0.08, "r²SCAN_gap_with_the_coupling_eV": 0.0}, "structure": {"cell": {"a": 5.414, "b": 7.139, "c": 8.858, "alpha": 68.79, "beta": 89.29, "gamma": 88.83}, "sites": [["Na", "2i", 0.2311, 0.202, 0.0193], ["Na", "2i", 0.2639, 0.126, 0.4475], ["Yb", "2i", 0.263, 0.7391, 0.2847], ["P", "2i", 0.2111, 0.576, 0.6917], ["P", "2i", 0.2524, 0.8871, 0.8262], ["O", "2i", 0.0423, 0.0007, 0.7156], ["O", "2i", 0.0637, 0.4374, 0.3362], ["O", "2i", 0.2192, 0.8755, 0], ["O", "2i", 0.2297, 0.6529, 0.8437], ["O", "2i", 0.3389, 0.7313, 0.5481], ["O", "2i", 0.3397, 0.3717, 0.7551], ["O", "2i", 0.4916, 0.0468, 0.2412]], "relaxed_in": "r²SCAN", "starting_structure": "a guess, made by putting other elements into another crystal's structure, and relaxing or resizing it with learned potentials"}, "ground_state": {"method": "r²SCAN", "program": "dft", "energy_above_hull_meV_per_atom": 56, "magnetic_order": "none"}, "notes_on_the_results": {"notes": ["With the coupling any gap is under 0.05 eV in this functional, so there are no band edges to tell of.", "The remaining notes are on the crystal's structure and ground state.", "Spin–orbit coupling takes the ground state's density of states at the Fermi level from 0.00 to 1.27 per eV per atom."]}, "run_times": {"this_property": ["r²SCAN+SOC single point with band energies (24 atoms, 96 k-points, with a search for the band edges over many further k-points): 42 s on 16 vCPUs (AMD EPYC)."]}}